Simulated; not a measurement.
{"formula": "PdCrGeO6", "space_group": "P4_2nm", "property": "band gap and magnetic moments under pressure", "method": {"name": "r²SCAN, from cells of slightly less and more volume with the shape and atoms relaxed, at 0 K", "program": "dft", "known_error": "In our tests of r²SCAN on nine mostly stiff crystals without moments, the gap's dE/d ln V was on average 1.0 eV from the measured one and its dE/dP 7 meV per GPa, though a soft crystal's error per GPa can be many times that, and those tests say nothing of a magnet's slopes."}, "notes": ["The remaining notes are on the crystal's structure and ground state.", "r²SCAN can choose the wrong magnetic order, or give one to a crystal that really has none."], "caution": "Some of these results are doubtful; see the notes after them.", "structure": {"cell": {"a": 4.443, "c": 8.908}, "sites": [["Pd", "2a", 0, 0, 0], ["Cr", "2a", 0, 0, 0.3328], ["Ge", "2a", 0, 0, 0.6654], ["O", "4c", 0.1866, 0.1866, 0.501], ["O", "4c", 0.1985, 0.1985, 0.8261], ["O", "4c", 0.1998, 0.1998, 0.1729]], "relaxed_in": "r²SCAN", "starting_structure": "a calculated one from the Alexandria database"}, "values": {"gap_slope_with_pressure_meV_per_GPa": 3.9, "gap_slope_with_log_volume_eV": -0.96, "least_direct_gap_slope_with_log_volume_eV": -0.89, "log_moment_slope_with_log_volume": 0.43, "hydrostatic_bulk_modulus_GPa": 248}, "ground_state": {"method": "r²SCAN", "program": "dft", "energy_above_hull_meV_per_atom": 33, "band_gap_eV": 0.56, "magnetic_order": "antiferromagnetic"}, "notes_on_the_results": {"notes": ["With 2% less and more volume (steps of 0.02 in ln V), and the shape and atoms relaxed, in the same magnetic order, the pressure changes by +5.20 and −4.70 GPa, which is a bulk modulus of 248 GPa. Each 1% of volume changes a by 0.39% and c by 0.22%.", "The r²SCAN gap changes by +18 meV when squeezed and by −20 meV when stretched, so dE/d ln V is −0.96 eV and dE/dP is 3.9 meV per GPa.", "The least direct gap changes by +17 meV when squeezed and by −18 meV when stretched, so its dE/d ln V is −0.89 eV and its dE/dP is 3.6 meV per GPa.", "The integral of the spin density's size, which is 0.26 μB per atom, changes by −0.85% when squeezed and by +0.88% when stretched, so d ln m/d ln V is 0.43.", "A slope of under 1 eV in the volume is within the method's error, so even its sign is unsure.", "The remaining notes are on the crystal's structure and ground state.", "Without a U, the gap in r²SCAN of a compound with moments on an open d shell can be several times too narrow."]}, "run_times": {"this_property": ["r²SCAN relaxation in a fixed cell, 5 runs (36 atoms, 147 k-points, spin-polarised): from 38 s (2 steps) to 66 s (4 steps) on 16 vCPUs (AMD EPYC), summing to 4.3 min.", "r²SCAN single point with band energies, 3 runs (36 atoms, 147 k-points, bands at 34 k-points, spin-polarised): 41 to 56 s each on 16 vCPUs (AMD EPYC), summing to 2.3 min.", "Together these used 1.8 vCPU-hours."]}}